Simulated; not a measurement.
{"formula": "Li3FeN2", "space_group": "Ibam", "property": "lattice thermal conductivity", "of": {"temperature_K": 300}, "method": {"name": "the phonons' Boltzmann equation with three-phonon, four-phonon and isotope scattering but none by spins, and wave-like tunnelling between branches, on forces from r²SCAN", "program": "The DFT code, phono3py 4.13 and FourPhonon 1.3, with our own scripts for the force constants", "known_error": "In our test of r²SCAN near 300 K on 44 crystals that are bonded in three dimensions, it lay typically 13% above single crystals' measured values and 50% above polycrystals', and one in ten was off by a factor of 2. None of those was a metal or a magnet, or held hydrogen."}, "notes": ["The conductivity is a mean over directions, for the perfect lattice as it is at 0 K, whether or not that survives to this temperature.", "The force constants were fitted to the forces in 58 randomly displaced supercells, with Born charges found by perturbation theory with PBEsol+U, on the crystal as relaxed in that, with a U of 3.5 eV on Fe.", "The strongest bonds set the cubic forces' share, which says little of a loosely held atom.", "The carriers' medians are weighted by the heat that each mode carries, and that of the free path needn't be the product of the other two. These medians follow whichever modes still carry the heat, so more scattering can raise them.", "The carriers' speed along a direction is only its part that way, and the figures that name no direction are of the mean.", "Branches are counted from the lowest at each wavevector.", "The phonons' mesh has 810 wavevectors, and a listed mode's share of the heat is that of all its equivalent wavevectors together. The modes nearest Γ also stand for the longer waves that the mesh misses, so their shares, and those of the lowest frequencies, depend on the mesh.", "Tunnelling between branches is in the conductivity, and is left out of the shares of the heat and of the medians.", "The crystal is taken as perfectly ordered, and any mixing of its elements on one kind of site, as in a solid solution, would usually lower the conductivity, and greatly if their masses differ widely.", "An element's sites are numbered in the order in which the structure lists them.", "The heat capacity and the diffusivity too are the vibrations' alone.", "Wavevectors q are in the reciprocal axes of the conventional cell. After ≡ comes the shortest equivalent one.", "The remaining notes are on the crystal's structure and ground state.", "r²SCAN can choose the wrong magnetic order, or give one to a crystal that really has none."], "caution": "The crystal's structure or ground state is in some doubt; see the notes after the results.", "structure": {"cell": {"a": 4.828, "b": 9.579, "c": 4.758}, "sites": [["Li", "4a", 0, 0, 0.25], ["Li", "8g", 0, 0.2409, 0.25], ["Fe", "4b", 0.5, 0, 0.25], ["N", "8j", 0.2253, 0.3851, 0]], "relaxed_in": "r²SCAN", "starting_structure": "a calculated one from the Materials Project"}, "values": {"conductivity_W_per_m_K": 13, "conductivity_by_axis_W_per_m_K": {"a": 11, "b": 7.8, "c": 19}, "isotopically_pure_conductivity_W_per_m_K": 13, "conductivity_in_100_nm_grains_W_per_m_K": 9.7, "conductivity_by_axis_within_one_100_nm_grain_W_per_m_K": {"a": 8.7, "b": 4.8, "c": 16}, "frequency_below_which_heat_is_carried_in_100_nm_grains_cm-1": {"50%": 157, "90%": 358}, "percent_of_heat_by_the_lowest_three_branches_in_100_nm_grains": 55, "lattice_thermal_diffusivity_mm2_per_s": 3.9, "isochoric_heat_capacity_MJ_per_m3_K": 3.26, "heat_carriers": {"median_free_path_nm": 18, "median_speed_km_per_s": 5.5, "median_lifetime_ps": 3.4, "percent_of_heat_capacity_that_carries_half_the_heat": 1.9}, "heat_carriers_along_the_best_direction": {"median_speed_km_per_s": 5.3, "median_lifetime_ps": 2.5, "percent_of_heat_capacity_that_carries_half_the_heat": 2.0}, "heat_carriers_along_the_worst_direction": {"median_speed_km_per_s": 4.5, "median_lifetime_ps": 8.0, "percent_of_heat_capacity_that_carries_half_the_heat": 0.18}, "frequency_below_which_heat_is_carried_cm-1": {"50%": 134, "90%": 338}, "percent_of_heat_by_frequency_cm-1": {"0 to 100": 36, "100 to 150": 21, "150 to 200": 10, "200 to 250": 9, "250 to 300": 10, "300 to 350": 6, "350 to 400": 4, "over 400": 4}, "percent_of_heat_by_branch": {"1": 16, "2": 28, "3": 21, "4": 3, "5": 5, "6": 2, "7 to 36": 24}, "modes_that_carry_the_most_heat": [{"branch": 3, "at": "q = (0, 1/5, 0)", "equivalent_wavevectors": 2, "frequency_cm-1": 59, "speed_km_per_s": 8.3, "lifetime_ps": 32, "percent_of_heat": 2.8}, {"branch": 2, "at": "q = (1/9, 1/5, 0)", "equivalent_wavevectors": 4, "frequency_cm-1": 62, "speed_km_per_s": 6.0, "lifetime_ps": 29, "percent_of_heat": 2.5}, {"branch": 3, "at": "q = (0, 0, 1/9)", "equivalent_wavevectors": 2, "frequency_cm-1": 73, "speed_km_per_s": 9.2, "lifetime_ps": 19, "percent_of_heat": 2.4}, {"branch": 2, "at": "q = (1/9, 1/5, 1/9)", "equivalent_wavevectors": 8, "frequency_cm-1": 74, "speed_km_per_s": 5.8, "lifetime_ps": 15, "percent_of_heat": 2.2}, {"branch": 2, "at": "q = (0, 1/5, 1/9)", "equivalent_wavevectors": 4, "frequency_cm-1": 63, "speed_km_per_s": 6.2, "lifetime_ps": 23, "percent_of_heat": 2.2}, {"branch": 2, "at": "q = (1/9, 0, 1/9)", "equivalent_wavevectors": 4, "frequency_cm-1": 69, "speed_km_per_s": 6.2, "lifetime_ps": 21, "percent_of_heat": 2.0}, {"branch": 1, "at": "q = (1/9, 1/5, 1/9)", "equivalent_wavevectors": 8, "frequency_cm-1": 69, "speed_km_per_s": 5.6, "lifetime_ps": 14, "percent_of_heat": 1.9}, {"branch": 3, "at": "q = (1/9, 0, 0)", "equivalent_wavevectors": 2, "frequency_cm-1": 67, "speed_km_per_s": 8.6, "lifetime_ps": 14, "percent_of_heat": 1.5}], "heat_capacity_weighted_anharmonic_linewidth_percent_of_frequency": 3.1, "cubic_forces_at_classical_thermal_displacements_percent_of_harmonic": 18, "four_phonon_percent_of_heat_carrying_phonons_scattering": 7, "tunnelling_percent_of_conductivity": 5}, "ground_state": {"method": "r²SCAN", "program": "dft", "energy_above_hull_meV_per_atom": 0, "magnetic_order": "antiferromagnetic"}, "notes_on_the_results": {"notes": ["The forces are those of the antiferromagnetic state that was calculated, at 0 K. Its spins then have less symmetry than the crystal, so the fit averages the force constants over their domains, and misses the harmonic forces by 0.4%. Heat that the spins carry is left out, and so is their scattering of phonons. That scattering would lower the lattice's part, above all where the spins are disordered. In our test at 300 K, MnF₂, MnO and MnTe, and NiO and Fe₂O₃ with a U, came out at 0.7 to 1.4 times their measured conductivities, but Cr₂O₃ at 3.4 times.", "The conductivity would be 8% higher without four-phonon scattering, and unchanged in the relaxation-time approximation.", "Our own correction for the longest sound waves, which phono3py's mesh samples poorly, gives 9% of the conductivity.", "The grains' walls are taken to scatter every phonon. The conductivity in grains includes 0.65 W/(m K) of tunnelling, which was calculated again with the walls' scattering added to the modes' widths. The values by axis within one grain include tunnelling.", "Tunnelling isn't calculated again for the mean values without four-phonon scattering and with one isotope of each element, but is held at 0.65 W/(m K).", "By the fitted force constants, the lowest optical mode at Γ is 166 cm⁻¹, moving the atoms mostly along b, with 73% of its kinetic energy on Fe and 25% on Li (17% on Li2); and the lowest mode of the waves that double the cell, at the zone-boundary point q = (0, 0, 1) ≡ (0, 1, 0), is 101 cm⁻¹, moving the atoms mostly along c, with 69% of its kinetic energy on Fe, 20% on N and 11% on Li (10% on Li1). A mode can be low because its atoms are heavy, so these shares needn't show which atom is held most loosely.", "A separate calculation of its harmonic spectrum, by frozen waves, found no imaginary mode at its own wavevectors.", "The remaining notes are on the crystal's structure and ground state.", "The crystal's relaxation began in space group C2/m with 12 atoms in the primitive cell, and ended within 0.03 Å of the higher symmetry of space group Ibam.", "Without a U, the gap in r²SCAN of a compound with moments on an open d shell can be several times too narrow."]}, "run_times": {"this_property": ["Drawing of randomly displaced supercells: 3 s on 4 vCPUs (AMD EPYC).", "r²SCAN single point, 62 runs (spin-polarised): from 13 s (72 atoms, 2×2×2 k-mesh) to 57 s (120 atoms, 12 k-points) on 16 vCPUs (AMD EPYC), summing to 28 min.", "PBEsol+U single point (24 atoms, 48 k-points, spin-polarised): 10 s on 4 vCPUs (AMD EPYC).", "PBEsol+U single point (24 atoms, 192 k-points, spin-polarised): 9 s on 16 vCPUs (AMD EPYC).", "PBEsol+U relaxation (24 atoms, 48 k-points, spin-polarised, 6 steps): 10 s on 16 vCPUs (AMD EPYC).", "PBEsol+U single point with band energies, 3 runs (24 atoms, 192 k-points, spin-polarised): from 11 s (bands at 15 k-points) to 16 s (bands at 45 k-points) on 16 vCPUs (AMD EPYC), summing to 43 s.", "PBEsol+U DFPT permittivity and Born charges with their ground state (24 atoms, 81 k-points, further k-points of its own for the field's response, spin-polarised): 31 s on 16 vCPUs (AMD EPYC).", "phono3py and FourPhonon, phonon Boltzmann transport with three-phonon scattering and randomly sampled four-phonon processes, after a fit of force constants to given forces (12 atoms, 810 three-phonon q-points): 3.5 min on 16 vCPUs (AMD EPYC).", "Together these used 8.9 vCPU-hours."]}}